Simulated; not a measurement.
{"formula": "Tl2GeAs2S6", "space_group": "P-3", "property": "relaxed structure and formation energy", "method": {"name": "r²SCAN+rVV10", "program": "our DFT code"}, "notes": ["A learned potential took the relaxation's first steps, and DFT finished it. No distortion of lower symmetry was looked for, except any that an order of spins or orbitals brings, so the crystal may be unstable against one.", "The values with spin–orbit coupling rest on a further run, with no atom moved. All the others leave it out. In our tests on six compounds, our DFT code and VASP differed by 0.01 eV per atom on average in the coupling's effect on the formation energy.", "The hull is built from a list of measured and predicted phases of these elements, in the same method. Most of those were relaxed by a learned potential and then loosely by DFT, which in a few left the potential's cell as it was.", "Without spin–orbit coupling, which lowers free atoms of Tl, Pb, Bi and Po, the cohesive energy is too high.", "Our list of phases has no other structure of this formula, so none was compared.", "Without spin–orbit coupling, a narrow gap in r²SCAN+rVV10 of a compound of Sb, Te, Hg or Tl can be too wide as well as too narrow."], "structure": {"cell": {"a": 6.52, "c": 7.103}, "sites": [["Tl", "2d", "1/3", "2/3", 0.3893], ["Ge", "1a", 0, 0, 0], ["As", "2d", "1/3", "2/3", 0.9377], ["S", "6g", 0.1166, 0.325, 0.7803]], "relaxed_in": "r²SCAN+rVV10", "before_relaxation": {"source": "a calculated one from the Alexandria database", "space_group": "P-3", "cell": {"a": 6.589, "c": 7.419}, "sites": [["Tl", "2d", "1/3", "2/3", 0.3828], ["Ge", "1a", 0, 0, 0], ["As", "2d", "1/3", "2/3", 0.9413], ["S", "6g", 0.11, 0.3257, 0.7883]]}}, "values": {"formation_energy_eV_per_atom": -0.324, "energy_above_hull_meV_per_atom": 33, "cohesive_energy_eV_per_atom": 3.36, "band_gap_eV": 0.87, "gap_is_direct": false, "least_direct_gap_eV": 1.02, "density_g_per_cm3": 5.23, "volume_Å3_per_atom": 23.77, "magnetic_order": "none", "formation_energy_with_spin_orbit_eV_per_atom": -0.294, "band_gap_with_spin_orbit_eV": 0.85, "least_direct_gap_with_spin_orbit_eV": 1.0, "dimensions_of_bonding": 3, "is_polar": false, "nearest_neighbours_Å": {"As–S": 2.25, "Ge–S": 2.43, "Tl–S": 3.2}, "neighbours": {"Tl": "9 S (3 at 3.20, 3 at 3.39 and 3 at 3.76 Å) and 1 As at 3.21 Å", "Ge": "6 S at 2.43 Å [GeS₆ octahedron, angles 83 to 97°]", "As": "3 S at 2.25 Å and 1 Tl at 3.21 Å", "S": "1 As at 2.25 Å, 1 Ge at 2.43 Å (As–S–Ge 108°) and 3 Tl (1 at 3.20, 1 at 3.39 and 1 at 3.76 Å)"}, "lowest_mixture_of_other_formulas": [{"formula": "Tl2Ge2S5", "space_group": "C2/c", "share_of_atoms": 0.409, "formation_energy_eV_per_atom": -0.485, "structure_is_from": "the Materials Project"}, {"formula": "TlAsS2", "space_group": "P2_1/c", "share_of_atoms": 0.364, "formation_energy_eV_per_atom": -0.327, "structure_is_from": "the Materials Project"}, {"formula": "As2S3", "space_group": "P2_1/c", "share_of_atoms": 0.227, "formation_energy_eV_per_atom": -0.172, "structure_is_from": "the Materials Project"}], "energy_above_that_mixture_meV_per_atom": 33}, "notes_on_the_results": {"notes": ["Through its 9 S, Tl shares faces with 3 Tl and 1 As, edges with 3 Ge and 3 As, and corners with 6 Tl and 3 Ge. Through its 6 S, Ge shares edges with 6 Tl, and corners with 6 Tl and 6 As. Through its 3 S, As shares a face with 1 Tl, edges with 3 Tl, and corners with 3 Ge.", "The formation energy is relative to hcp Tl, diamond Ge, grey As and orthorhombic S₈.", "No moments survive from a start with parallel spins.", "The band gap is indirect, from a point near k = (0.17, 0.03, 0.34) to A. At their nearest, the two edges' k-points lie 0.25 Å⁻¹ apart. The least direct gap lies at a point near k = (0.06, 0, 0.5). Here k is in the reciprocal axes of the conventional cell."], "on_the_method": {"known_error": "On compounds with a large volume per atom in our tests, it missed measured formation enthalpies by 0.06 eV per atom and volumes by 1.7% on average. Its competing phases and elements may have used any of our builds. Put on one zero, their energies agreed within 0.13 meV per atom in nine of ten, but about one magnetic run in fifty ended in another state."}}, "run_times": {"relaxation_and_ground_state": ["The learned potential PET-MAD, first guess at the structure, which DFT may not use (11 atoms): 9 s on 4 vCPUs (AMD EPYC).", "Our DFT code, r²SCAN+rVV10 single point, 2 runs (11 atoms, 4×4×4 k-mesh): 13 s and 18 s (spin-polarised) on 4 vCPUs (Intel Xeon).", "Our DFT code, r²SCAN+rVV10 relaxation, 2 runs (11 atoms): 8 s (144 k-points, 2 steps) and 11 s (81 k-points, 9 steps) on 16 vCPUs (Intel Xeon).", "Our DFT code, r²SCAN+rVV10 single point with band energies, 4 runs (11 atoms, 5×5×5 k-mesh): from 3 s (bands at 21 k-points) to 8 s (bands at 42 k-points) on 16 vCPUs, summing to 20 s.", "Our DFT code, r²SCAN+rVV10+SOC single point with band energies (11 atoms, 4×4×4 k-mesh, bands at 12 k-points): 10 s on 16 vCPUs (Intel Xeon).", "Together these used 16 vCPU-minutes."]}}